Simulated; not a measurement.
{"material": "amorphous Fe₆₇B₂₆P₇", "nominal_atomic_percent": {"B": 26.0, "Fe": 67.0, "P": 7.0}, "how_its_cells_were_made": "The learned potential PET-OMat-S 1.0 cooled 4 melts of about 100 atoms (starting temperature 2300 to 2500 K) at 63 to 69 K/ps, with its pressure corrected to DFT's, to 45% of their starting temperature, and then to 300 K in a few ps. VASP, in r²SCAN at one k-point, with collinear spin from a ferromagnetic start, then relaxed each glass's atoms and volume at 0 K. So fast a quench leaves more disorder than a real glass has, and the composition may really crystallise or unmix.", "cell": "Number 1 of 3. One cell's values scatter about the glass's.", "atoms_in_the_cell": {"B": 25, "Fe": 65, "P": 7}, "structure": {"method": "A learned potential's quench, relaxed in r²SCAN by VASP.", "cubic_cell_side_angstrom": 9.934, "positions_angstrom": {"B": [[4.39, 2.06, 1.64], [7.02, 1.03, 0.28], [2.34, 0.14, 2.69], [5.93, 5.77, 7.72], [5.89, 2.0, 6.37], [2.73, 9.36, 7.03], [3.48, 3.77, 3.62], [1.18, 3.41, 7.34], [6.7, 9.9, 3.2], [4.63, 4.68, 7.13], [6.29, 3.17, 4.99], [0.17, 1.39, 0.89], [3.93, 2.58, 9.9], [4.82, 8.69, 0.4], [9.39, 5.2, 0.95], [9.44, 3.37, 4.73], [8.2, 6.05, 3.23], [1.29, 6.24, 3.55], [1.57, 1.19, 4.77], [4.28, 6.41, 7.7], [1.68, 7.61, 0.93], [8.71, 8.47, 1.25], [1.14, 9.59, 3.91], [1.95, 3.69, 2.74], [7.28, 6.68, 4.64]], "Fe": [[2.59, 6.45, 9.22], [4.51, 9.74, 2.44], [2.65, 1.78, 6.49], [6.3, 1.61, 2.11], [5.9, 8.68, 4.66], [0.3, 7.84, 4.69], [7.67, 6.05, 6.57], [2.38, 3.53, 9.1], [9.89, 7.14, 9.82], [4.55, 2.63, 7.9], [7.97, 8.2, 3.22], [3.63, 7.62, 6.0], [3.26, 5.66, 3.8], [9.85, 4.63, 3.17], [0.43, 4.73, 9.06], [0.59, 9.43, 1.7], [5.95, 3.08, 0.29], [8.92, 8.43, 7.57], [0.95, 9.66, 6.17], [8.42, 2.69, 0.3], [7.06, 0.09, 6.4], [6.48, 3.94, 7.01], [1.45, 7.41, 7.23], [7.7, 4.33, 1.96], [8.43, 0.57, 1.99], [4.3, 3.38, 5.49], [9.86, 7.0, 2.28], [0.64, 3.4, 1.13], [8.82, 3.53, 7.67], [6.03, 6.35, 3.08], [6.33, 9.39, 8.75], [6.95, 1.76, 8.24], [1.67, 5.56, 1.48], [0.28, 2.12, 6.07], [2.66, 4.89, 7.07], [5.66, 6.98, 9.47], [4.52, 4.79, 9.18], [5.96, 7.77, 7.01], [2.34, 1.56, 1.09], [6.64, 9.03, 1.24], [1.77, 3.51, 4.82], [0.59, 1.9, 8.78], [7.43, 4.98, 9.17], [5.53, 1.2, 4.47], [3.21, 9.67, 4.79], [3.55, 4.01, 1.49], [4.72, 0.25, 6.8], [8.02, 2.51, 3.45], [8.84, 0.07, 9.59], [2.88, 0.93, 8.67], [7.89, 2.23, 5.82], [1.26, 9.06, 8.98], [3.27, 1.84, 3.52], [2.23, 7.98, 2.93], [9.05, 0.29, 4.49], [3.87, 8.41, 8.46], [0.17, 4.83, 6.14], [0.57, 1.9, 3.09], [5.48, 3.78, 3.16], [5.35, 5.8, 5.43], [3.93, 6.95, 1.34], [7.73, 4.61, 4.68], [2.92, 9.19, 0.75], [7.65, 6.59, 1.21], [4.92, 0.8, 0.06]], "P": [[5.68, 5.24, 1.16], [9.05, 0.77, 7.36], [7.78, 7.88, 9.38], [4.26, 7.63, 3.71], [9.45, 6.24, 7.76], [8.06, 8.2, 5.55], [1.83, 6.16, 5.4]]}}, "density": {"method": "The volume that VASP's r²SCAN gave after the learned potential's quench.", "known_error": "Against 31 measured amorphous metals it was 3% high on average, and its root-mean-square error in a change was 9%.", "g_per_cm3": 6.97}}